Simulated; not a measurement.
{"formula": "SrCN2", "space_group": "R-3m", "property": "elastic stiffness", "method": {"name": "r²SCAN, from the stresses under strains of about 1% with the atoms relaxed, at 0 K", "program": "dft", "known_error": "In our tests of r²SCAN on semiconductors and insulators without moments, the bulk modulus was typically 6% from the measured one (167 crystals), and the shear modulus 4%, mostly too high (57)."}, "notes": ["The constants are the independent ones, in Voigt's notation, with x along a and y in the plane of a and b.", "The first three moduli are a polycrystal's, as Hill's means of Reuss's and Voigt's bounds, and they give the sound speeds and the Debye temperature. The hydrostatic bulk modulus is a single crystal's, in the limit of zero pressure. The minimum conductivity is Cahill's estimate of what vibrations alone would carry in the same solid fully disordered, at high temperature, and isn't the crystal's.", "An elastically stable crystal can still have unstable vibrations.", "The remaining notes are on the crystal's structure and ground state.", "The gap in r²SCAN is typically 20 to 30% too narrow, by our tests."], "caution": "Some of these results are doubtful; see the notes after them.", "structure": {"cell": {"a": 3.972, "c": 15.096}, "sites": [["Sr", "3a", 0, 0, 0], ["C", "3b", 0, 0, 0.5], ["N", "6c", 0, 0, 0.4185]], "relaxed_in": "r²SCAN", "starting_structure": "a measured one from the Crystallography Open Database"}, "values": {"bulk_modulus_GPa": 62.2, "shear_modulus_GPa": 13.0, "young_modulus_GPa": 36.4, "poisson_ratio": 0.4, "elastically_stable": true, "elastic_constants_GPa": {"C11": 85.8, "C12": 36.0, "C13": 48.0, "C33": 149, "C44": 3.5, "C14": -2.2}, "density_g_per_cm3": 3.08, "hydrostatic_bulk_modulus_GPa": 59.4, "bulk_modulus_bounds_GPa": [59.4, 65.0], "shear_modulus_bounds_GPa": [7.0, 19.0], "universal_anisotropy_index": 8.7, "bulk_over_shear_modulus": 4.79, "young_moduli_along_x_y_z_GPa": [62.0, 62.0, 111], "linear_compressibilities_along_x_y_z_per_TPa": [7.46, 7.46, 1.9], "longitudinal_sound_speed_km_per_s": 5.08, "transverse_sound_speed_km_per_s": 2.05, "mean_sound_speed_km_per_s": 2.32, "debye_temperature_K": 268, "minimum_lattice_thermal_conductivity_W_per_m_K": 0.77}, "ground_state": {"method": "r²SCAN", "program": "dft", "energy_above_hull_meV_per_atom": 0, "magnetic_order": "none"}, "notes_on_the_results": {"notes": ["The crystal is so anisotropic that its polycrystal's shear modulus, and what follows from that, is only a rough guide."]}, "run_times": {"this_property": ["r²SCAN relaxation in a fixed cell for the elastic constants, 5 runs (4 atoms, 320 k-points): from 3 s (2 steps) to 26 s (3 steps) on 4 vCPUs (AMD EPYC), summing to 95 s."]}}